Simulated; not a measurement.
{"formula": "CsPrS2", "space_group": "R-3m", "property": "point defect", "of": {"defect": "interstitial H"}, "method": {"name": "HSE06 supercell at one k-point, with the atoms held where r²SCAN+rVV10 left them after a search in PBEsol, and corrected for its size", "program": "VASP 6.6.1, with our DFT code for the band gap and the permittivities, and pydefect 0.10.1 for the correction", "known_error": "Hydrogen's levels were 0.09 eV from measured ones on average in eight semiconductors, though in wide gaps it came out deep where a shallow state is also seen."}, "notes": ["Charges from +1 to −1 were calculated, in a supercell of 48 atoms whose images lie 12.0 Å apart. There, at one mean-value k-point, away from Γ, VASP relaxed ten defect structures with PBEsol, and then, with r²SCAN+rVV10, the best at each charge that the defect held. A relaxation stops, often at its first step in the second functional, once it is predicted to gain under 4 meV more in the first or 8 meV in the second, and that gain is counted. One that runs out of steps may have up to 50 meV left. The size correction (after Kumagai and Oba) uses a static permittivity of 8.7 to 14.5 by axis.", "Only its likeliest places were calculated, so a lower one may have been missed. Only the nearest neighbours are listed, so longer bonds may be left out.", "The remaining notes are on the crystal's structure and ground state.", "Pr is calculated as trivalent, with its 4f electrons held in the core, so their moment and levels are left out. Its PAW file is pslibrary's, regenerated with an added f projector that was set by agreement with VASP.", "The gap in r²SCAN+rVV10 is usually too narrow, but the 4f levels that are left out, above all Pr's and Tb's, can really lie inside a wide gap, and make the real one narrower still."], "caution": "Some of these results are doubtful; see the notes after them.", "structure": {"cell": {"a": 4.242, "c": 24.194}, "sites": [["Cs", "3a", 0, 0, 0], ["Pr", "3b", 0, 0, 0.5], ["S", "6c", 0, 0, 0.23]], "relaxed_in": "r²SCAN+rVV10", "starting_structure": "a calculated one from the Materials Project"}, "values": {"host_band_gap_eV": 3.01, "stable_charges": [1, -1], "transition_levels": [{"charges": "+1/-1", "above_valence_band_eV": 2.14, "below_conduction_band_eV": 0.87}]}, "ground_state": {"method": "r²SCAN+rVV10", "program": "our DFT code", "energy_above_hull_meV_per_atom": 0, "magnetic_order_without_4f_moments": "none"}, "notes_on_the_results": {"notes": ["VASP then ran HSE06 on four of the defect's structures and on the perfect cell, with the atoms held. Those are the states that were stable in r²SCAN or might become so, and the hybrid hasn't tested any other charge. The valence-band top is the perfect cell's highest level, moved by r²SCAN's step from its k-point to the true top, and the gap of 3.0 eV is HSE06's by our DFT code. The 4f electrons of Pr are held in the core, so any band edge, level or trapping that they would bring is left out.", "As the Fermi level rises through the gap, the defect's charge goes from +1 to −1. (+1/−1) lies 2.14 eV above the valence-band top and 0.87 eV below the conduction-band bottom. It takes more than one electron at once (negative U), and there the charge 0 lies 0.67 eV higher.", "Counting from the valence-band top, the study from r²SCAN+rVV10's energies, in the same gap, has (+1/−1) at 2.08 eV.", "At a charge of +1, it has 1 S at 1.36 Å. At a charge of −1, it has 1 Pr at 2.21 Å and 3 Cs at 2.77 Å.", "HSE06 often makes so wide a gap too narrow, by a few tenths of an eV or, in the widest, by over 2 eV, so levels may lie further from one edge or both than is given, and one just inside the true gap may be missed.", "Another form of this crystal is 3 meV per atom lower, so this one may be unstable to a distortion that this supercell can't hold."]}, "run_times": {"this_property": ["Our DFT code, r²SCAN single point, 2 runs (4 atoms): 6 s (81 k-points) and 9 s (392 k-points) on 4 vCPUs (Intel Xeon).", "Our DFT code, r²SCAN single point with band energies, 3 runs (4 atoms): from 6 s (81 k-points, bands at 50 k-points) to 6 s (196 k-points, bands at 4 k-points) on 4 vCPUs (Intel Xeon), summing to 18 s.", "Our DFT code, HSE06 single point with band energies (4 atoms, 81 k-points, bands at 1 k-point): 16 s on 16 vCPUs (Intel Xeon).", "Our DFT code, r²SCAN DFPT Γ-point phonons, permittivity and Born charges with their ground state (4 atoms, 196 k-points, 256-point k-mesh for the field's response in a reduced basis, 672-point k-mesh for the sum of the electric susceptibility): 1.8 min on 16 vCPUs (Intel Xeon).", "pydefect, finite-size charge corrections, 15 runs: 2 to 3 s each on 4 vCPUs, summing to 34 s.", "Its runs, timed or not, include those on the perfect crystal, and the semilocal search for the defect's structures."]}}